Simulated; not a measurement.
{"formula": "Na5Hf2F13", "space_group": "C2/m", "property": "point defect", "of": {"defect": "F vacancy", "site": ["F", "8j", 0.1337, 0.2741, 0.9303]}, "method": {"name": "HSE06 supercell at one k-point, with the atoms held where r²SCAN left them after a search in PBEsol, and corrected for its size", "program": "VASP 6.6.1, with our DFT code for the band gap and the permittivities, and pydefect 0.10.1 for the correction", "known_error": "Seven anion vacancies' levels were 0.5 eV from measured ones on average."}, "notes": ["VASP then ran HSE06 on three of the defect's structures and on the perfect cell, with the atoms held. Those are the states that were stable in r²SCAN or might become so, and the hybrid hasn't tested any other charge. The valence-band top is the perfect cell's highest level, moved by r²SCAN's step from its k-point to the true top, and the gap of 9.0 eV is HSE06's by our DFT code. These values leave out spin–orbit coupling, which hardly changes the ground state's gap.", "The remaining notes are on the crystal's structure and ground state.", "The gap of a halide in r²SCAN is typically 25 to 35% too narrow, by our tests."], "caution": "Some of these results are doubtful; see the notes after them.", "structure": {"cell": {"a": 11.526, "b": 5.476, "c": 8.376, "beta": 97.25}, "sites": [["Na", "2a", 0, 0, 0], ["Na", "4i", 0.164, 0, 0.4278], ["Na", "4i", 0.2777, 0, 0.8456], ["Hf", "4i", 0.4268, 0, 0.2558], ["F", "2d", 0, 0.5, 0.5], ["F", "8j", 0.0619, 0.2618, 0.2498], ["F", "8j", 0.1337, 0.2741, 0.9303], ["F", "8j", 0.1814, 0.2624, 0.6429]], "relaxed_in": "r²SCAN", "starting_structure": "a measured one from the Crystallography Open Database"}, "values": {"host_band_gap_eV": 9.02, "stable_charges": [1, 0, -1], "further_charges_may_be_stable": true, "transition_levels": [{"charges": "+1/0", "above_valence_band_eV": 7.5, "below_conduction_band_eV": 1.52}, {"charges": "0/-1", "above_valence_band_eV": 8.45, "below_conduction_band_eV": 0.58}]}, "ground_state": {"method": "r²SCAN", "program": "our DFT code", "energy_above_hull_meV_per_atom": 0, "magnetic_order": "none"}, "notes_on_the_results": {"notes": ["Charges from +1 to −1 were calculated, in a supercell of 60 atoms whose images lie 9.9 Å apart. There, at one mean-value k-point, away from Γ, VASP relaxed eight defect structures with PBEsol, and then, with r²SCAN, the best at each charge that the defect held. A relaxation stops, often at its first step in the second functional, once it is predicted to gain under 4 meV more in the first or 8 meV in the second, and that gain is counted. One that runs out of steps may have up to 50 meV left. The size correction (after Kumagai and Oba) uses a static permittivity of 5.8 to 6.8 by axis. Of three sites it is on the one that is lowest at a charge of +1, by 0.13 and 0.45 eV in PBEsol. Its other charges were started only there, and on another site its levels may differ. Of the four sites that F has, only three were calculated.", "As the Fermi level rises through the gap, the defect's charge seems to go from +1 to 0, then −1. (+1/0) lies 7.50 eV above the valence-band top and 1.52 eV below the conduction-band bottom. (0/−1) lies 8.45 eV above the valence-band top and 0.58 eV below the conduction-band bottom.", "Counting from the valence-band top, the study from r²SCAN's energies, in the same gap, has (+1/0) at 7.35 eV; (0/−1) at 8.39 eV.", "At a charge of +1, its nearest Hf (at first 2.04 Å away) moves about 0.15 Å outwards, its 3 nearest Na (at first 2.28 to 2.41 Å away) move about 0.2 Å outwards, and its nearest F (at first 2.47 Å away) moves about 0.65 Å inwards. At a charge of 0, with one unpaired electron and 81% of the atoms' spin on one Hf, its nearest Hf (at first 2.04 Å away) moves by under 0.05 Å on average, its 3 nearest Na (at first 2.28 to 2.41 Å away) move about 0.05 Å outwards, and its nearest F (at first 2.47 Å away) moves about 0.05 Å inwards. At a charge of −1, its nearest Hf (at first 2.04 Å away) moves by under 0.05 Å on average, its 3 nearest Na (at first 2.28 to 2.41 Å away) move about 0.1 Å inwards, and its nearest F (at first 2.47 Å away) moves about 0.2 Å outwards.", "The study in r²SCAN has these doubts, which the hybrid hasn't tested. A separate search, for the crystal's doping limits, found this defect lower, with a formation energy at the valence-band top of 9.33 eV at a charge of −1, though perhaps on another site. So a stable charge or a level may be missing or wrong here.", "In the study in r²SCAN, the last electron at a charge of −1 is bound hardly more deeply, if at all, than one that traps itself in the perfect crystal, which gains 1.27 eV with its self-interaction avoided. So it may belong or pass to the host, and that charge may not be stable. HSE06 often makes so wide a gap too narrow, by a few tenths of an eV or, in the widest, by over 2 eV, so levels may lie further from one edge or both than is given, and one just inside the true gap may be missed."]}, "run_times": {"this_property": ["Our DFT code, r²SCAN single point (20 atoms, 36 k-points): 10 s on 4 vCPUs (Intel Xeon).", "Our DFT code, HSE06 single point with band energies (20 atoms, 30 k-points, bands at 2 k-points): 86 s on 16 vCPUs (Intel Xeon).", "Our DFT code, r²SCAN single point with band energies (20 atoms, 72 k-points, bands at 4 k-points): 13 s on 4 vCPUs (Intel Xeon).", "Our DFT code, r²SCAN DFPT Γ-point phonons, permittivity and Born charges with their ground state (20 atoms, 36 k-points, further k-points of its own for the field's response): 45 s on 16 vCPUs (Intel Xeon).", "pydefect, finite-size charge corrections, 9 runs: 1 to 3 s each on 4 vCPUs (AMD EPYC), summing to 19 s.", "Its runs, timed or not, include those on the perfect crystal, and the semilocal search for the defect's structures."]}}